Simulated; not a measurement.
{"formula": "Ag2SnGeBr6", "space_group": "R3", "property": "effective masses", "method": {"name": "r²SCAN+rVV10 without spin–orbit coupling or phonons, as the bare bands' conductivity masses, averaged over each edge's carriers at 300 K", "program": "The DFT code and BoltzTraP2 26.3.1", "known_error": "In our tests against HSE06 with spin–orbit coupling, r²SCAN's mean masses were 8% off for the electrons of 12 semiconductors and 13% off for the holes of nine, which were mostly too light."}, "notes": ["A carrier's mass is the harmonic mean over directions.", "The distance to the next band is the least at one k-point, among the states within 0.1 eV of the edge.", "Spin–orbit coupling on its heavy atoms can change the masses markedly.", "Coordinates of k are in the reciprocal axes of the conventional cell.", "The remaining notes are on the crystal's structure and ground state.", "r²SCAN+rVV10 puts Cu's and Ag's filled d levels too high, so such a compound's gap is typically 1 to 2 eV too narrow, and can close."], "values": {"electron_mass_mₑ": 0.85, "electron_masses_by_direction_mₑ": {"in the ab plane": 0.94, "along c": 0.71}, "electron_density_of_states_mass_mₑ": 3.6, "effective_density_of_conduction_states_at_300_K_per_cm3": 1.7e+20, "conduction_bottom_at": "near k = (0.23, −0.23, 0.27)", "distance_to_the_next_conduction_band_eV": 0.05, "hole_mass_mₑ": 0.88, "hole_masses_by_direction_mₑ": {"in the ab plane": 0.99, "along c": 0.73}, "hole_density_of_states_mass_mₑ": 0.88, "effective_density_of_valence_states_at_300_K_per_cm3": 2.1e+19, "valence_top_at": "Γ", "distance_to_the_next_valence_band_eV": 0.14}, "structure": {"cell": {"a": 7.273, "c": 19.848}, "sites": [["Ag", "3a", 0, 0, 0], ["Ag", "3a", 0, 0, 0.4842], ["Sn", "3a", 0, 0, 0.1812], ["Ge", "3a", 0, 0, 0.6692], ["Br", "9b", 0.0038, 0.3097, 0.0956], ["Br", "9b", 0.0224, 0.6299, 0.2612]], "relaxed_in": "r²SCAN+rVV10", "starting_structure": "a calculated one from the Alexandria database"}, "ground_state": {"method": "r²SCAN+rVV10", "program": "dft", "energy_above_hull_meV_per_atom": 37, "magnetic_order": "none"}, "run_times": {"this_property": ["r²SCAN+rVV10 single point with band energies, 5 runs (10 atoms, 50 k-points): from 14 s (bands at 40 k-points) to 52 s (bands at 320 k-points) on 16 vCPUs (Intel Xeon), summing to 3.2 min.", "r²SCAN+rVV10 single point with band energies, 2 runs (10 atoms, 50 k-points): 12 s (bands at 3 k-points) and 13 s (bands at 1 k-point) on 4 vCPUs (Intel Xeon).", "BoltzTraP2, band interpolation and Boltzmann transport (10 atoms, 7 bands, 549 irreducible k-points): 34 s on 4 vCPUs (AMD EPYC).", "Together these used 56 vCPU-minutes."]}}